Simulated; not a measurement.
{"formula": "Ca6PtZn5", "space_group": "Cmmm", "property": "orbital make-up of the electronic states", "method": {"name": "r²SCAN, with Löwdin's projections of the states", "program": "our DFT code", "known_error": "In our tests on 61 crystals, our DFT code and VASP agreed within 0.05 eV on a centre and 1 point on a share nine times in ten, but another choice of orbitals often changes a share by 10 to 60% of itself, and typically moves a centre by 0.1 eV, or by 0.3 for an early metal's d and 0.7 for a metal's p."}, "notes": ["Our DFT code projects the states on free atoms' orbitals, made orthogonal by Löwdin's method, and our own script averages over energy, so counts and shares are approximate.", "A shell's centre is the mean energy of the middle 80% of its filled states, over all its element's atoms, and its marks are the means around their 10% and 90% points. Its count includes its share of the bonds, so a formally empty shell has one too.", "In our tests against measurement (in arXiv:1505.05245 and arXiv:2007.11150), r²SCAN put the d states of Zn and Cd 1.6 to 3.2 eV too high.", "Energies are from the Fermi level, and states are counted down to −12 eV, or −17 for Zn 3d. A shell may have gaps between its marks, so its centre is a mean and needn't be a level. Weight in a distant band can pull a mark far out, and the centre too.", "Densities of states are of both spins, and are converged to about 5%, except beside narrow peaks and in dips. Those at the Fermi level are averaged over about 0.1 eV, so beside a steep edge they take in its tail.", "The empty d shell of Ca is projected on for the shares, and not for the counts.", "The d shell of Ca is wide enough to take in part of the neighbours' states, so its weight at the Fermi level can be too high.", "These states are calculated without spin–orbit coupling, which would split Pt 5d."], "caution": "Some of these results are doubtful; see the notes after them.", "values": {"filled_shells": {"Pt 5d": {"electrons_per_atom": 9.5, "centre_eV": -2.76, "lower_mark_eV": -3.1, "upper_mark_eV": -2.3}, "Zn 3d": {"electrons_per_atom": 10.0, "centre_eV": -7.21, "lower_mark_eV": -7.3, "upper_mark_eV": -7.1}}, "states_at_the_fermi_level_per_eV_per_atom": 0.63, "mean_states_per_eV_per_atom_in_ranges_from_the_fermi_level": {"−1.5 to 0 eV": 0.49, "−0.3 to 0 eV": 0.73, "0 to 0.3 eV": 0.56, "0 to 1.5 eV": 0.49}, "shares_at_the_fermi_level_percent": {"Ca 3d": 48, "Pt 5d": 2, "the rest": 50}, "states_at_the_fermi_level_per_eV_per_atom_of_its_element": {"Ca 3d": 0.6, "Pt 5d": 0.16, "Zn 3d": 0.005}}, "structure": {"cell": {"a": 5.103, "b": 15.345, "c": 7.233}, "sites": [["Ca", "4k", 0, 0, 0.238], ["Ca", "8n", 0, 0.339, 0.245], ["Pt", "2b", 0.5, 0, 0], ["Zn", "2c", 0.5, 0, 0.5], ["Zn", "4i", 0, 0.1762, 0], ["Zn", "4j", 0, 0.1677, 0.5]], "relaxed_in": "r²SCAN", "starting_structure": "a calculated one from the Alexandria database"}, "ground_state": {"method": "r²SCAN", "program": "our DFT code", "energy_above_hull_meV_per_atom": 74, "magnetic_order": "none"}, "notes_on_the_results": {"notes": ["Within 1.5 eV of the Fermi level the density of states, per eV and atom and averaged over about 0.1 eV, is highest (0.79) at −0.35 eV. Within 1.5 eV of the Fermi level it is lowest (0.20) at the lower end of that range.", "The rest of the states lies in shells that aren't named, such as most elements' outer s, or in no orbital, as between the atoms. At the Fermi level it is so large that the named shells are a poor description. Most metals' empty p shells aren't projected on, so their neighbours' counts and shares take in part of that weight."]}, "run_times": {"this_property": ["Our DFT code, r²SCAN single point with density of states, 2 runs (12 atoms, 320 k-points, 1,764-point k-mesh for the density of states): 47 to 48 s each on 16 vCPUs (AMD EPYC).", "Of these, the runs added for the analysis of the shells (methods run: r²SCAN) used 13 vCPU-minutes.", "Of these, the runs added for the analysis of the Fermi level (methods run: r²SCAN) used 13 vCPU-minutes.", "A calculation may also rest on runs that weren't added for it."]}}